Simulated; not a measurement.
{"material": "ScPd₂Ga on c-BN(110)", "family": "contacts to nitride semiconductors", "design": {"semiconductor": "c-BN", "face": "(110)", "contact": "ScPd2Ga"}, "name": "ScPd₂Ga on c-BN(110)", "semiconductor": "c-BN", "semiconductor_face": "(110)", "contact": "ScPd2Ga", "contact_structure": "relaxed from COD 1523491", "contact_space_group": "Fm-3m", "spin": "none, so any magnetic order is left out", "terminating_element": null, "segregated_element": null, "method": "Periodic cells of alternating semiconductor and contact, each with two interfaces and its own orientation of the contact, which takes the strain. The learned potential PET-MAD chose each cell's endings and arrangement. Our DFT code then relaxed all but the semiconductor's middle in r²SCAN (PAW, 480 eV). A barrier joins r²SCAN's Fermi level to the bulk's HSE06 band edges through the electrostatic potential in that middle, with spin–orbit coupling in the valence edge. It and the interface energy are means of the cell's two interfaces. The interface energy is against the bulk semiconductor and the strained contact, whose strain energy is the learned potential's, at the chemical potentials given, which are in the middle of any range that is left free, and against the pure element for any added atoms. That with no reservoir has each cell at the potentials that favour it least, of those that the two crystals allow. A relaxation has settled once its forces are under 0.12 eV/Å and the next step promises under 0.03 eV, or once they are under 0.35 eV/Å and two steps have gained under 0.03 eV.", "check_against_measurements": {"summary": "This method failed its comparison with measurements on such contacts. Against published electron barriers of 13 contacts on GaN and AlN, it was 1.16 eV off (root mean square), though studies of n-type and p-type layers differ by more than that among themselves. Within one study, the difference between two contacts was 1.00 eV off, which is worse than the 0.42 eV of predicting none. AlGaN₂, BN, most compounds and interface energies are unchecked. That comparison came before the search was made to favour stoichiometric faces, and a rerun of most of its cases was still worse than predicting none. The calculated gaps of GaN and AlN are 3.15 and 5.61 eV, against a measured 3.43 (Liu et al., MRS Proceedings) and 6.02 (Physical Review B 82, 075208, 2010). So these values are this method's, and aren't known to be a real contact's.", "properties": {}}, "notes": ["with one cell, the barrier is that of the arrangement found, and another search could give a different one", "every interface is clean and at 0 K; the search lets the outer 3 to 4 Å of each crystal mix, which for a reactive metal can take up most or all of the contact, as that may be only 11 Å thick", "the search is short and can miss the lowest arrangement, and the barriers have no image lowering or band bending", "the k-mesh is shifted to leave out the zone's centre, so states at a band's very edge aren't sampled; a negative barrier means that the Fermi level lies in the band, and its size is rough", "VASP supplied the band edges' small steps from the k-mesh to the true extrema, and the spin–orbit shift", "in choosing the cells, any more or less N than a stoichiometric face has was priced at whichever end of the semiconductor's range of chemical potentials favours it least"], "electron_barrier_eV": 2.74, "hole_barrier_eV": 3.04, "hse06_band_gap_eV": 5.78, "interface_energy_J_per_m2": 2.72, "interface_energy_with_no_reservoir_J_per_m2": 5.18, "values_are": "means over the cells", "cells_without_a_result": 0, "barrier_standard_error_eV": 0.27, "barrier_standard_error_is": "from the 0.27 eV by which such a contact's cells usually scatter", "chemical_potentials_against_the_elements_eV": {"B": -1.32, "N": -1.32, "Sc": -1.2, "Pd": -0.6, "Ga": -1.2}, "cells": [{"contact_face": "(110)", "contact_strains_percent": [-1.2, -1.2], "area_angstrom2": 27.7, "formula": "B44Ga4N45Pd12Sc8", "electron_barrier_eV": 2.74, "hole_barrier_eV": 3.04, "interface_energy_J_per_m2": 2.72, "rough_electron_barriers_at_the_semiconductors_upper_and_lower_faces_from_the_field_in_its_middle_eV": [2.5, 2.98], "k_mesh": [6, 4, 1], "largest_force_eV_per_angstrom": 0.336, "relaxation_settled": true, "thickest_mixed_layer_angstrom": 0.0, "contact_atoms": 24, "contact_atoms_over_3.6_angstrom_from_the_semiconductors": 16, "structure_from_the_learned_potential": {"lattice_angstrom": [[2.555, 3.613, 0.0], [-5.11, 3.613, 0.0], [-0.46, 0.718, 34.129]], "species": ["Sc", "Ga", "Pd", "Pd", "Pd", "Pd", "Sc", "Sc", "N", "N", "N", "B", "B", "B", "B", "N", "N", "N", "B", "N", "B", "N", "N", "B", "B", "B", "B", "N", "N", "N", "B", "N", "B", "B", "N", "B", "N", "N", "N", "N", "B", "B", "B", "N", "N", "N", "B", "B", "B", "N", "N", "N", "B", "B", "B", "N", "N", "N", "B", "B", "B", "N", "N", "N", "B", "B", "B", "N", "N", "N", "B", "B", "B", "B", "N", "N", "B", "B", "N", "N", "B", "B", "N", "N", "B", "B", "N", "B", "B", "N", "N", "B", "B", "B", "N", "N", "N", "Sc", "Sc", "Pd", "Pd", "Pd", "Pd", "Sc", "Ga", "Pd", "Sc", "Pd", "Ga", "Pd", "Sc", "Pd", "Ga"], "cartesian_positions_angstrom": [[-0.213, 3.216, -14.338], [-2.873, 5.104, -13.863], [-2.915, 2.442, -14.152], [-0.332, 0.558, -13.538], [-1.285, 4.075, -12.149], [0.892, 2.358, -11.835], [-3.868, 3.164, -11.518], [-1.33, 1.353, -10.344], [0.112, 2.769, -9.672], [-2.704, 2.734, -9.677], [-2.543, 6.286, -9.59], [1.281, 1.997, -9.396], [-1.305, 5.582, -9.317], [-2.576, 3.591, -8.348], [0.023, 3.595, -8.327], [-1.291, 4.475, -8.332], [-3.842, 4.529, -8.316], [1.279, 4.46, -8.25], [-0.016, 0.032, -8.234], [-2.572, 2.693, -7.044], [-1.285, 1.782, -7.041], [-0.02, 2.693, -7.025], [-2.549, 6.308, -6.999], [-1.285, 5.408, -6.985], [1.266, 1.813, -6.992], [-2.554, 3.603, -5.751], [0.005, 3.607, -5.743], [-1.276, 4.503, -5.744], [-3.833, 4.509, -5.744], [-1.277, 0.898, -5.739], [-0.002, -0.002, -5.726], [-2.554, 2.706, -4.474], [-1.277, 1.8, -4.47], [-1.27, 5.415, -4.463], [0.003, 2.702, -4.473], [1.279, 1.799, -4.462], [-2.552, 6.313, -4.464], [-1.278, 4.517, -3.194], [-3.832, 4.517, -3.194], [-1.278, 0.903, -3.194], [-2.555, 3.613, -3.194], [-5.11, 3.613, -3.194], [0.0, 3.613, -3.194], [-2.555, 2.71, -1.916], [-2.555, 6.323, -1.916], [0.0, 2.71, -1.916], [-1.278, 5.42, -1.916], [1.278, 1.807, -1.916], [-1.278, 1.807, -1.916], [-1.278, 4.517, -0.639], [-3.832, 4.517, -0.639], [-1.278, 0.903, -0.639], [-2.555, 3.613, -0.639], [0.0, 0.0, -0.639], [0.0, 3.613, -0.639], [-2.555, 2.71, 0.639], [-2.555, 6.323, 0.639], [0.0, 2.71, 0.639], [-1.278, 5.42, 0.639], [-3.832, 5.42, 0.639], [-1.278, 1.807, 0.639], [-1.278, 4.517, 1.916], [-3.832, 4.517, 1.916], [-1.278, 0.903, 1.916], [-2.555, 3.613, 1.916], [-5.11, 3.613, 1.916], [0.0, 3.613, 1.916], [-2.555, 2.71, 3.194], [-2.555, 6.323, 3.194], [0.0, 2.71, 3.194], [-1.278, 5.42, 3.194], [1.278, 1.807, 3.194], [-1.278, 1.807, 3.194], [0.001, 3.611, 4.453], [-1.274, 4.513, 4.468], [-1.276, 0.894, 4.474], [0.007, -0.003, 4.464], [-2.552, 3.615, 4.462], [-3.83, 4.515, 4.485], [0.005, 2.698, 5.735], [-1.278, 1.81, 5.711], [-1.268, 5.418, 5.723], [-2.546, 6.318, 5.746], [-2.552, 2.71, 5.755], [1.287, 1.812, 5.735], [-0.01, 3.603, 6.997], [-1.273, 4.486, 7.007], [-2.558, 3.618, 7.032], [-5.085, 3.61, 7.033], [1.272, 4.48, 7.043], [-3.82, 4.513, 7.077], [-1.268, 5.428, 8.202], [-1.286, 1.922, 8.105], [1.291, 1.96, 8.208], [-2.526, 6.303, 8.285], [-0.022, 2.675, 8.287], [-2.543, 2.683, 8.326], [-0.946, 3.457, 10.11], [-4.12, 2.934, 10.192], [1.227, 1.812, 10.966], [-1.4, 1.028, 11.131], [-1.756, 4.785, 12.424], [0.356, 3.119, 13.342], [-4.62, 3.978, 13.253], [-2.156, 2.32, 13.14], [-1.072, 1.502, 15.375], [-1.25, 4.355, 15.162], [-3.787, 3.429, 15.837], [1.492, 2.401, 15.524], [-2.38, 5.146, 17.866], [0.053, 0.711, 18.067], [0.024, 3.444, 17.273], [-2.353, 2.416, 17.676]]}, "structure_relaxed_in_r2scan": {"lattice_angstrom": [[2.555, 3.613, 0.0], [-5.11, 3.613, 0.0], [-0.556, 0.849, 34.091]], "species": ["Sc", "Ga", "Pd", "Pd", "Pd", "Pd", "Sc", "Sc", "N", "N", "N", "B", "B", "B", "B", "N", "N", "N", "B", "N", "B", "N", "N", "B", "B", "B", "B", "N", "N", "N", "B", "N", "B", "B", "N", "B", "N", "N", "N", "N", "B", "B", "B", "N", "N", "N", "B", "B", "B", "N", "N", "N", "B", "B", "B", "N", "N", "N", "B", "B", "B", "N", "N", "N", "B", "B", "B", "N", "N", "N", "B", "B", "B", "B", "N", "N", "B", "B", "N", "N", "B", "B", "N", "N", "B", "B", "N", "B", "B", "N", "N", "B", "B", "B", "N", "N", "N", "Sc", "Sc", "Pd", "Pd", "Pd", "Pd", "Sc", "Ga", "Pd", "Sc", "Pd", "Ga", "Pd", "Sc", "Pd", "Ga"], "cartesian_positions_angstrom": [[-0.218, 3.188, -14.267], [-2.829, 5.055, -13.808], [-2.828, 2.359, -13.99], [-0.35, 0.562, -13.572], [-1.281, 4.065, -12.008], [0.923, 2.342, -11.844], [-3.877, 3.181, -11.508], [-1.326, 1.386, -10.335], [0.124, 2.793, -9.655], [-2.708, 2.768, -9.665], [-2.538, 6.317, -9.567], [1.29, 2.012, -9.393], [-1.299, 5.59, -9.327], [-2.56, 3.613, -8.36], [0.024, 3.622, -8.322], [-1.281, 4.492, -8.338], [-3.832, 4.544, -8.316], [1.284, 4.476, -8.248], [-0.007, 0.056, -8.259], [-2.559, 2.71, -7.048], [-1.275, 1.801, -7.052], [-0.006, 2.705, -7.028], [-2.538, 6.322, -7.006], [-1.27, 5.423, -7.001], [1.275, 1.828, -7.003], [-2.554, 3.609, -5.759], [0.004, 3.613, -5.752], [-1.277, 4.512, -5.749], [-3.827, 4.517, -5.751], [-1.279, 0.904, -5.743], [-0.001, 0.006, -5.737], [-2.552, 2.711, -4.474], [-1.276, 1.804, -4.475], [-1.274, 5.423, -4.469], [0.0, 2.71, -4.47], [1.278, 1.808, -4.471], [-2.553, 6.324, -4.463], [-1.278, 4.517, -3.194], [-3.832, 4.517, -3.194], [-1.278, 0.903, -3.194], [-2.555, 3.613, -3.194], [-5.11, 3.613, -3.194], [0.0, 3.613, -3.194], [-2.555, 2.71, -1.916], [-2.555, 6.323, -1.916], [0.0, 2.71, -1.916], [-1.278, 5.42, -1.916], [1.278, 1.807, -1.916], [-1.278, 1.807, -1.916], [-1.278, 4.517, -0.639], [-3.832, 4.517, -0.639], [-1.278, 0.903, -0.639], [-2.555, 3.613, -0.639], [0.0, 0.0, -0.639], [0.0, 3.613, -0.639], [-2.555, 2.71, 0.639], [-2.555, 6.323, 0.639], [0.0, 2.71, 0.639], [-1.278, 5.42, 0.639], [-3.832, 5.42, 0.639], [-1.278, 1.807, 0.639], [-1.278, 4.517, 1.916], [-3.832, 4.517, 1.916], [-1.278, 0.903, 1.916], [-2.555, 3.613, 1.916], [-5.11, 3.613, 1.916], [0.0, 3.613, 1.916], [-2.555, 2.71, 3.194], [-2.555, 6.323, 3.194], [0.0, 2.71, 3.194], [-1.278, 5.42, 3.194], [1.278, 1.807, 3.194], [-1.278, 1.807, 3.194], [-0.004, 3.616, 4.46], [-1.279, 4.518, 4.467], [-1.28, 0.903, 4.472], [-0.001, -0.004, 4.474], [-2.556, 3.614, 4.472], [-3.834, 4.516, 4.48], [-0.002, 2.71, 5.738], [-1.284, 1.819, 5.72], [-1.282, 5.421, 5.741], [-2.557, 6.327, 5.752], [-2.562, 2.713, 5.754], [1.277, 1.818, 5.744], [-0.018, 3.62, 7.015], [-1.274, 4.498, 7.007], [-2.551, 3.622, 7.058], [-5.098, 3.61, 7.061], [1.267, 4.491, 7.036], [-3.83, 4.508, 7.074], [-1.27, 5.388, 8.278], [-1.291, 1.935, 8.079], [1.278, 1.948, 8.203], [-2.554, 6.292, 8.272], [-0.026, 2.674, 8.28], [-2.533, 2.682, 8.322], [-1.007, 3.504, 10.076], [-4.229, 2.934, 10.194], [1.139, 1.824, 11.013], [-1.476, 1.042, 11.179], [-1.828, 4.802, 12.461], [0.28, 3.145, 13.374], [-4.664, 4.003, 13.261], [-2.212, 2.32, 13.187], [-1.099, 1.502, 15.453], [-1.276, 4.345, 15.221], [-3.814, 3.436, 15.836], [1.46, 2.411, 15.485], [-2.417, 5.165, 17.827], [0.044, 0.71, 18.096], [0.021, 3.416, 17.368], [-2.378, 2.418, 17.743]]}}], "notes_on_the_results": {"notes": ["the search could add or remove atoms at the chemical potentials given, as if from a reservoir, and the interface energy includes what that gained; had the two crystals been their only source, with pure elements left over, the same cells would give 5.18 J/m², or less if those elements reacted in turn"]}, "run_times": ["structure search with the learned potential PET-MAD (113 atoms): 600 s on 16 vCPUs (AMD EPYC).", "r²SCAN relaxation in our DFT code (113 atoms): 157 s on 16 vCPUs (Intel Xeon).", "r²SCAN single point in our DFT code (113 atoms): 519 s on 16 vCPUs (Intel Xeon)."]}